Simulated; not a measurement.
{"series": "Ni(CH3CH(CH3)NC(CH2)NCH(CH3)CH3)(iPr-amd)* → Ni(iPr-amd)* + CH3CH(CH3)NC(CH2)NCH(CH3)CH3* (iPr-amd is N,N'-diisopropylacetamidinate, C8H17N2), on the clean faces of conductors", "what_changes": "the face", "about": "These values are gathered from the members' own records, and the series may have further members that aren't given here. A pair of members is compared in the methods that have both. The methods disagree on it if two put it in opposite orders, each by more than any stated margin, and it's otherwise too close to tell if one is within that margin. Signs are counted likewise. A percentage is null where the mean size is within the margin. Agreement between methods doesn't show that they're right.", "quantities": [{"quantity": "the reaction's energy, in eV", "methods_and_checks": ["Plane-wave PAW DFT. rev-vdW-DF2 made the structures and vibrations, from starts that learned potentials proposed, and r²SCAN+rVV10, optB88-vdW and RPBE are single points on those structures. optB88-vdW is close kin to rev-vdW-DF2, so their agreement shows little, and RPBE has no dispersion, so it binds large fragments too weakly. A star marks what is adsorbed. Each fragment is alone in its cell on a clean face, where a film that grows is crowded and rough. Energies are electronic, with no zero-point energy unless they say so. Against 9 binding energies of H, O and small molecules on Ru, Rh and Ir, derived from measurements, the mean absolute error was 0.33 eV (29% of the mean size) in rev-vdW-DF2, 0.49 (43%) in r²SCAN+rVV10, 0.33 (29%) in optB88-vdW and 0.29 (25%) in RPBE. In rev-vdW-DF2, all of them were too strong. RPBE's error is mostly that of NH₃ and two alkanes, which it binds too weakly or not at all. In rev-vdW-DF2, 7 differences between them of over 0.2 eV (0.61 on average) were 25% off, and 100% had the right sign. So rev-vdW-DF2 missed our pass mark (0.2 eV and 25%, with differences under 50% off and 85% right in sign). Trends between faces are barely tested. No measured case had a halogen, a precursor or a large ligand, or was on Mo or a compound. In all 26 whole reactions that were checked against tabulated enthalpies (of metal halides, carbonyls and RuO₄), all four methods put the way from the gaseous precursor to the film too far uphill, by a mean 1.6 to 1.9 eV a molecule (47% to 57% of the mean size). Their spread doesn't show this error, and how it's shared among the steps is unknown."], "members": [{"member": "NiSi(111)", "rev-vdW-DF2": -1.38, "r²SCAN+rVV10": -1.38, "optB88-vdW": -1.24, "RPBE": -2.01}, {"member": "NiSi₂(111)", "rev-vdW-DF2": -1.31, "r²SCAN+rVV10": -1.52, "optB88-vdW": -1.15, "RPBE": -2.03}], "agreement": {"margin": 0.05, "all methods but RPBE": {"on_each_member's_sign": {"agree": 2, "disagree": 0}, "on_each_pair's_order": {"agree": 0, "disagree": 1}}, "all methods": {"on_each_member's_sign": {"agree": 2, "disagree": 0}, "on_each_pair's_order": {"agree": 0, "disagree": 1}}, "r²SCAN+rVV10 against rev-vdW-DF2": {"on_each_member's_sign": {"agree": 2, "disagree": 0}, "on_each_pair's_order": {"agree": 0, "disagree": 1}, "mean_difference": -0.105, "mean_absolute_difference_as_percent_of_the_mean_size": 7.8, "mean_absolute_difference_in_changes_between_members_as_percent_of_their_mean_size": 300.0}, "optB88-vdW against rev-vdW-DF2": {"on_each_member's_sign": {"agree": 2, "disagree": 0}, "on_each_pair's_order": {"agree": 1, "disagree": 0}, "mean_difference": 0.15, "mean_absolute_difference_as_percent_of_the_mean_size": 11.2, "mean_absolute_difference_in_changes_between_members_as_percent_of_their_mean_size": 28.6}, "RPBE against rev-vdW-DF2": {"on_each_member's_sign": {"agree": 2, "disagree": 0}, "on_each_pair's_order": {"agree": 0, "disagree": 0, "too_close_to_tell": 1}, "mean_difference": -0.675, "mean_absolute_difference_as_percent_of_the_mean_size": 50.2, "mean_absolute_difference_in_changes_between_members_as_percent_of_their_mean_size": 128.6}}}, {"quantity": "the barrier, as the rise from the reactants to the highest of them, the top and the products, in eV", "methods_and_checks": ["Plane-wave PAW DFT. rev-vdW-DF2 made the structures and vibrations, from starts that learned potentials proposed, and r²SCAN+rVV10, optB88-vdW and RPBE are single points on those structures. optB88-vdW is close kin to rev-vdW-DF2, so their agreement shows little, and RPBE has no dispersion, so it binds large fragments too weakly. A star marks what is adsorbed. Each fragment is alone in its cell on a clean face, where a film that grows is crowded and rough. Energies are electronic, with no zero-point energy unless they say so. Against 15 barriers of small molecules on Ru, Rh, Ir and NiAl, derived from measurements (three are those of functionals that match molecular beams, one of them RPBE), the mean absolute error was 0.41 eV (46% of the mean size) in rev-vdW-DF2, 0.50 (55%) in r²SCAN+rVV10, 0.35 (39%) in optB88-vdW and 0.16 (18%) in RPBE. On average rev-vdW-DF2 put the 7 from the gas 0.56 eV (77%) too low, the 5 splittings on the surface 0.29 eV (31%) too low and the 3 recombinations 0.28 eV (22%) too high. In rev-vdW-DF2, 29 differences between them of over 0.2 eV (0.87 on average) were 58% off, and 86% had the right sign. So rev-vdW-DF2 missed our pass mark (0.2 eV and 25%, with differences under 50% off and 85% right in sign). RPBE met it. Trends between faces are barely tested. No measured case had a halogen, a precursor or a large ligand, or was on Mo or a silicide. In all 26 whole reactions that were checked against tabulated enthalpies (of metal halides, carbonyls and RuO₄), all four methods put the way from the gaseous precursor to the film too far uphill, by a mean 1.6 to 1.9 eV a molecule (47% to 57% of the mean size). Their spread doesn't show this error, and how it's shared among the steps is unknown."], "members": [{"member": "NiSi(111)", "r²SCAN+rVV10": 0.8, "optB88-vdW": 0.63, "RPBE": 0.26}, {"member": "NiSi₂(111)", "rev-vdW-DF2": 0.15, "r²SCAN+rVV10": 0.17, "optB88-vdW": 0.17, "RPBE": 0.09}]}]}